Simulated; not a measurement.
{"formula": "Y(ClO4)3", "space_group": "P6_3/m", "property": "electric field gradients and quadrupole couplings", "method": {"name": "r²SCAN", "program": "dft", "known_error": "In our tests on 74 crystals, 83 quadrupole couplings of various elements lay typically 10% from the measured ones, and within 25% four times in five, though small ones can be far off."}, "notes": ["The gradients are for atoms at rest. Vzz is the tensor's principal value of largest size. A coupling is the size of eQVzz/h, for the isotope's tabulated quadrupole moment Q (Stone, IAEA, INDC(NDS)-0833, 2021). A site's number counts its element's sites in the structure's order.", "The remaining notes are on the crystal's structure and ground state.", "The gap in r²SCAN is typically 20 to 30% too narrow, by our tests."], "values": {"sites": {"Y": {"Vzz_1e21_V_per_m2": -5.93, "asymmetry": 0.0}, "Cl": {"Vzz_1e21_V_per_m2": -3.21, "asymmetry": 0.38, "Vzz_axis": "at right angles to c", "isotope": "35Cl", "quadrupole_coupling_size_MHz": 6.35, "highest_NQR_line_MHz": 3.25}, "O1": {"Vzz_1e21_V_per_m2": 20.0, "asymmetry": 0.04, "isotope": "17O", "quadrupole_coupling_size_MHz": 12.4, "highest_NQR_line_MHz": 3.71}, "O2": {"Vzz_1e21_V_per_m2": 18.4, "asymmetry": 0.01, "isotope": "17O", "quadrupole_coupling_size_MHz": 11.4, "highest_NQR_line_MHz": 3.42}, "O3": {"Vzz_1e21_V_per_m2": 20.3, "asymmetry": 0.04, "isotope": "17O", "quadrupole_coupling_size_MHz": 12.6, "highest_NQR_line_MHz": 3.77}}}, "structure": {"cell": {"a": 9.485, "c": 5.561}, "sites": [["Y", "2c", "1/3", "2/3", 0.25], ["Cl", "6h", 0.3936, 0.0941, 0.25], ["O", "6h", 0.0811, 0.3839, 0.25], ["O", "6h", 0.2894, 0.16, 0.25], ["O", "12i", 0.1467, 0.6468, 0.5395]], "relaxed_in": "r²SCAN", "starting_structure": "a calculated one from the Materials Cloud three-dimensional crystals database, as copied in the data set Massive Atomic Diversity"}, "ground_state": {"method": "r²SCAN", "program": "dft", "energy_above_hull_meV_per_atom": 104, "magnetic_order": "none"}, "notes_on_the_results": {"notes": ["By Löwdin's projections, Cl's p orbital along the axis of Vzz holds 0.98 electrons, and the two across it 1.00 each on average. These counts move charge from anions to cations, so they compare only between sites with like neighbours, and to about 0.03 electron. In our tests an imbalance of under 0.2 electron followed the gradient poorly."]}, "run_times": {"this_property": ["r²SCAN single point with electric field gradients (32 atoms, 112 k-points): 8 s on 16 vCPUs (AMD EPYC).", "r²SCAN single point (32 atoms, 112 k-points): 14 s on 16 vCPUs (AMD EPYC).", "Together these used 5.9 vCPU-minutes."]}}